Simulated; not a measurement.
{"formula": "Ac2Fe3CoSi4", "space_group": "P-4m2", "property": "plasma frequency and Fermi velocity", "method": {"name": "r²SCAN", "program": "The DFT code and BoltzTraP2 26.3.1", "known_error": "In our tests on 28 metals, its plasma frequencies missed the measured ones by 13% in the median and were mostly too high, most of all in the magnets Fe and FeSn, at 1.7 and 2.6 times the measured."}, "notes": ["BoltzTraP2 interpolated the bands from 680 irreducible k-points. The sums over the Fermi surface are at 300 K, without spin–orbit coupling, averaged over magnetic domains. The plasma frequency is Drude's, unscreened. All electrons are taken to have one mean free path λ, which isn't calculated. Correlations that make electrons heavier are left out.", "These are the figures of the magnetic order that is given, and can change much with that order.", "The remaining notes are on the crystal's structure and ground state.", "r²SCAN puts the magnetic metals Cr, Fe and Co too low in energy beside many of their compounds, so one that has been made can seem unstable, most of all where that element is among its competing phases.", "r²SCAN can give a metal moments that are too large, or that the real one lacks, and can choose the wrong order."], "caution": "The crystal's structure or ground state is in some doubt; see the notes after the results.", "structure": {"cell": {"a": 4.146, "c": 10.55}, "sites": [["Ac", "2g", 0, 0.5, 0.2507], ["Fe", "1a", 0, 0, 0], ["Fe", "1b", 0.5, 0.5, 0], ["Fe", "1c", 0.5, 0.5, 0.5], ["Co", "1d", 0, 0, 0.5], ["Si", "2g", 0, 0.5, 0.5994], ["Si", "2g", 0, 0.5, 0.8943]], "relaxed_in": "r²SCAN", "starting_structure": "a guess, made by putting other elements into another crystal's structure, and relaxing or resizing it with learned potentials"}, "values": {"plasma_frequency_eV": 1.87, "rms_fermi_velocity_1e5_m_per_s": 2.14, "resistivity_times_mean_free_path_1e-16_ohm_m2": 32.6, "lowest_plasma_frequency_eV": 1.72, "highest_plasma_frequency_eV": 2.12, "resistivity_times_mean_free_path_along_best_axis_1e-16_ohm_m2": 25.7, "resistivity_times_mean_free_path_along_worst_axis_1e-16_ohm_m2": 37.6}, "ground_state": {"method": "r²SCAN", "program": "dft", "energy_above_hull_meV_per_atom": 42, "magnetic_order": "antiferromagnetic"}, "notes_on_the_results": {"notes": ["The plasma frequency is 1.72 eV in the ab plane and 2.12 along c, with a root mean square of 1.87. On their own k-mesh, these sums have 0.53 states per eV and atom at the Fermi level.", "The resistivity times λ is 37.6 × 10⁻¹⁶ Ω m² in the ab plane and 25.7 along c, with a harmonic mean of 32.6.", "The remaining notes are on the crystal's structure and ground state.", "In its magnetic order, a distortion strains the crystal by up to 0.5%, which is averaged out in the structure that is given."]}, "run_times": {"this_property": ["r²SCAN single point with band energies, 8 runs (20 atoms, 288 k-points, spin-polarised): from 86 s (bands at 50 k-points) to 11 min (bands at 320 k-points) on 16 vCPUs, summing to 61 min.", "BoltzTraP2, band interpolation and Boltzmann transport, 4 runs (20 atoms): from 4 s (20 bands, 252 irreducible k-points) to 8 s (20 bands, 120 irreducible k-points) on 4 vCPUs (AMD EPYC), summing to 25 s.", "Together these used 16 vCPU-hours."]}}